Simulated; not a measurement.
{"formula": "Cs2CuHgBr6", "space_group": "I4/mmm", "property": "Bader charges", "method": {"name": "r²SCAN+U+rVV10 (U = 3 eV on Cu), with Bader's analysis of the density", "program": "our DFT code", "known_error": "In our tests on over 100 crystals, our DFT code's and VASP's mean charges of an element differed by 0.01 e in the median, and by about 0.3 e at most, in perchlorates, where our DFT code's match a calculation with all the electrons."}, "notes": ["Sites are numbered by element in the order of the structure's list, and are given only where an element's atoms differ by 0.05 e or more.", "A Bader charge is not an oxidation state: in a salt it's usually smaller, and in an alloy it also counts how the atoms share the space.", "Our own script averages the atoms' charges, and gives any maximum of the density on a bond between two like atoms of a non-metal or metalloid to those atoms.", "The values leave out spin–orbit coupling.", "The remaining notes are on the crystal's structure and ground state.", "In our tests on five chlorides and bromides, the gap in r²SCAN with a U was up to 1.5 eV too narrow.", "r²SCAN+U+rVV10 can choose the wrong magnetic order, or give one to a crystal that really has none."], "structure": {"cell": {"a": 7.696, "c": 10.983}, "sites": [["Cs", "4d", 0, 0.5, 0.25], ["Cu", "2a", 0, 0, 0], ["Hg", "2b", 0, 0, 0.5], ["Br", "4e", 0, 0, 0.272], ["Br", "8h", 0.2237, 0.2237, 0]], "relaxed_in": "r²SCAN+U+rVV10 (U = 3 eV on Cu)", "starting_structure": "a calculated one, made by putting other elements into a structure from the Materials Project or the Crystallography Open Database and relaxing it with the learned potential PET-OMat"}, "values": {"mean_charges_e": {"Cs": 0.86, "Cu": 0.78, "Hg": 0.71, "Br": -0.54}, "charges_of_unlike_sites_e": {"Br1": -0.46, "Br2": -0.58}, "mean_basin_volumes_Å3": {"Cs": 38.6, "Cu": 12.3, "Hg": 21.7, "Br": 35.7}}, "ground_state": {"method": "r²SCAN+U+rVV10", "program": "our DFT code", "energy_above_hull_meV_per_atom": 0, "magnetic_order": "antiferromagnetic"}, "run_times": {"this_property": ["Our DFT code, r²SCAN+U+rVV10 single point with Bader charges (20 atoms, 64 k-points, spin-polarised): 32 s on 16 vCPUs (AMD EPYC)."]}}